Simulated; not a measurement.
{"formula": "PaCl4", "space_group": "I4_1/amd", "property": "Bader charges", "method": {"name": "r²SCAN+rVV10, with Bader's analysis of the density", "program": "our DFT code", "known_error": "In our tests on over 100 crystals, our DFT code's and VASP's mean charges of an element differed by 0.01 e in the median, and by about 0.3 e at most, in perchlorates, where our DFT code's match a calculation with all the electrons."}, "notes": ["A Bader charge is not an oxidation state: in a salt it's usually smaller, and in an alloy it also counts how the atoms share the space.", "Our own script averages the atoms' charges, and gives any maximum of the density on a bond between two like atoms of a non-metal or metalloid to those atoms.", "The values leave out spin–orbit coupling.", "The remaining notes are on the crystal's structure and ground state.", "Few compounds of Pa have been made, so a missing competing phase is likelier than usual.", "A partly filled 5f shell has several states in r²SCAN, and a calculation can end in one that is up to 0.1 eV per atom above the lowest, with another gap and another ranking of the magnetic orders.", "r²SCAN puts the filled 5f levels of protactinium too high and the empty ones too low, so the real gap may be much wider than r²SCAN's, as it was by 1.5 to 2 eV in our tests of three dioxides.", "With spin–orbit coupling a gap in r²SCAN+rVV10 is usually too narrow, so it needn't be nearer the real one than the gap without.", "r²SCAN+rVV10 can choose the wrong magnetic order, or give one to a crystal that really has none."], "caution": "The crystal's structure or ground state is in some doubt; see the notes after the results.", "structure": {"origin_choice": 2, "cell": {"a": 8.384, "c": 7.481}, "sites": [["Pa", "4a", 0, 0.75, 0.125], ["Cl", "16h", 0, 0.0619, 0.2009]], "relaxed_in": "r²SCAN+rVV10", "starting_structure": "a measured one from the Crystallography Open Database"}, "values": {"mean_charges_e": {"Pa": 2.52, "Cl": -0.63}, "mean_basin_volumes_Å3": {"Pa": 18.6, "Cl": 28.2}}, "ground_state": {"method": "r²SCAN+rVV10", "program": "our DFT code", "energy_above_hull_meV_per_atom": 0, "magnetic_order": "antiferromagnetic"}, "notes_on_the_results": {"notes": ["The remaining notes are on the crystal's structure and ground state.", "The ground state's moments on protactinium are the spins alone, without the orbital moments that spin–orbit coupling brings. The real moments on protactinium, and their order, may be quite different, or they may vanish."]}, "run_times": {"this_property": ["Our DFT code, r²SCAN+rVV10 single point with Bader charges (10 atoms, 192 k-points, spin-polarised): 1.7 min on 4 vCPUs (AMD EPYC)."]}}